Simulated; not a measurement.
{"formula": "MgPt8In2", "space_group": "Immm", "property": "Bader charges", "method": {"name": "r²SCAN, with Bader's analysis of the density", "program": "our DFT code", "known_error": "In our tests on over 100 crystals, our DFT code's and VASP's mean charges of an element differed by 0.01 e in the median, and by about 0.3 e at most, in perchlorates, where our DFT code's match a calculation with all the electrons."}, "notes": ["Sites are numbered by element in the order of the structure's list, and are given only where an element's atoms differ by 0.05 e or more.", "A Bader charge is not an oxidation state: in a salt it's usually smaller, and in an alloy it also counts how the atoms share the space.", "Our own script averages the atoms' charges, and gives any maximum of the density on a bond between two like atoms of a non-metal or metalloid to those atoms.", "Electrons between the atoms, as in an electride, count as an atom's unless the density has a maximum there.", "The values leave out spin–orbit coupling."], "structure": {"cell": {"a": 3.884, "b": 8.014, "c": 11.869}, "sites": [["Mg", "2a", 0, 0, 0], ["Pt", "4h", 0, 0.2615, 0.5], ["Pt", "4j", 0.5, 0, 0.1704], ["Pt", "8l", 0, 0.2487, 0.1661], ["In", "4i", 0, 0, 0.3524]], "relaxed_in": "r²SCAN", "starting_structure": "a calculated one from the Alexandria database"}, "values": {"mean_charges_e": {"Mg": 1.66, "Pt": -0.46, "In": 1.03}, "charges_of_unlike_sites_e": {"Pt1": -0.57, "Pt2": -0.42, "Pt3": -0.43}, "mean_basin_volumes_Å3": {"Mg": 4.9, "Pt": 18.7, "In": 15.0}}, "ground_state": {"method": "r²SCAN", "program": "our DFT code", "energy_above_hull_meV_per_atom": 69, "magnetic_order": "none"}, "run_times": {"this_property": ["Our DFT code, r²SCAN single point with Bader charges (11 atoms, 540 k-points): 19 s on 16 vCPUs (Intel Xeon)."]}}